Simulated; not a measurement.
{"material": "amorphous SiO₂/largely crystalline HfO₂ with an oxide layer of 50% Tb and 50% W", "family": "dipole layers between amorphous silica and largely crystalline hafnia", "design": {"dopant": "W", "codopant": "Tb", "share": 50}, "added_cations_1e14_per_cm2": {"Tb": 3.63, "W": 3.63}, "method": "Learned potentials made this structure. NEP89 quenched the two films, and PET-MAD relaxed them, and then, with every mass set to 25 u, melted the middle of the stack at 5000 K, held it at 3200 K for 4.5 ps, cooled it to 1400 K in 9 ps and then to 100 K, and relaxed it. r²SCAN in our DFT code at 500 eV (PAW, Γ point, dipole correction) then relaxed it for up to 12 steps, towards 0.12 eV/Å. Atoms tagged 0 stayed where the potentials put them, and those tagged 2 moved as one body. The undoped stacks' and crystalline oxides' values were calculated beforehand in our DFT code, with the same PAW files. A threshold shift is the vacuum step of a blank, which is the same stack with a layer of HfO₂, less this stack's. The learned potential is poor for open 4f shells, so it melted Y in place of Tb, and only the DFT relaxation tells the two apart. There Tb is trivalent, with its 4f electrons held in the core, so their levels are left out of the gap.", "check_against_measurements": "This method missed its check: for six elements, differences between mean shifts were 0.32 V off, where 0.25 was allowed and predicting no change gives 0.44. That supports a large change's direction, and not its size. The other quantities are unchecked. No measured shift was compared for Tb. No measured shift was compared for W.", "limits": "There is no silicon channel, gate metal or fixed charge, and the layer was put at the interface by hand. The potentials have no explicit long-range electrostatics. PET-MAD's energies favour large dipoles more than r²SCAN's do, so it probably exaggerates differences between layers. The slab's free faces can set its gap. The melt's height is fixed by an assumed volume for each oxide, which the added thickness mostly repeats.", "note": "This is one small glass. Its step scatters from glass to glass by 0.6 to 1.2 V, depending on the layer, so only the mean of many is a prediction. A state's shares are as our DFT code divides it among the atoms, and another division would give other shares.", "caution": "Some of these results are doubtful; see the notes after them.", "zero_of_the_shifts": "The blank only adds HfO₂ to HfO₂, which should shift nothing, yet its vacuum step lies 0.26 ± 0.05 V from that of the stack with no layer, for an unknown cause. So the zero of these shifts is unsure by about that much, and those from the blank were mostly more negative than the measured ones. This layer's mean shift is negative from the blank and positive from the stack with no layer, so the calculation doesn't show which way it moves a threshold.", "threshold_shift_of_all_cells_V": {"mean": -0.208, "standard_error": 0.063, "cells": 125, "mean_from_the_stack_with_no_layer": 0.048}, "r2SCAN": {"vacuum_step_hafnia_less_silica_eV": 0.255, "slab_gap_eV": 2.351, "highest_filled_state_shares": {"Si": 0.0, "O": 0.96, "Hf": 0.04, "Tb": 0.0, "W": 0.0}, "lowest_empty_state_shares": {"Si": 0.02, "O": 0.4, "Hf": 0.01, "Tb": 0.01, "W": 0.56}, "threshold_shift_V": -1.521, "largest_force_left_eV_per_angstrom": 0.063, "dopants": {"Tb": {"effective_coordination_number": 5.5, "oxygen_bond_angstrom": 2.268, "share_of_its_oxygens_on_Si": 0.11, "share_of_its_oxygens_on_Hf": 0.79}, "W": {"effective_coordination_number": 4.84, "oxygen_bond_angstrom": 1.851, "share_of_its_oxygens_on_Si": 0.16, "share_of_its_oxygens_on_Hf": 0.68}}, "Si_O_Si_bridges": 43, "oxygens_on_one_Si": 9, "O_O_bonds": 0}, "structure_from_the_learned_potentials": {"cell_angstrom": [10.5, 10.5, 30.0], "elements": "Si O Si O O O O O O Si O O Si O O O Si O O O Si O O O Si O O O O O Si O Si Si Si Si Si Si O O O O O Si Si O O O Si O O Si O Si Si O O Si O Si O O O O Si O O O O O Si O O O O Hf O O O O Hf O O Hf O Hf Hf O O O O O Hf O Hf O Hf O Hf Hf Hf O Hf O Hf O Hf O Hf O O Hf O O Hf O Hf O O O O O O Hf Hf Hf Hf O O O O Hf O O O O O O O O O Hf O O Tb O Tb O O O O O W W W O O O O Tb O O O O O W O O Tb O", "tags": "11010110011110111000000011111010111100011100100100101001100110111001000112222112122212121111211211121212221122211211221112111221122222221111221211111111111111111111111111", "positions_angstrom": [[9.258, 6.502, 11.287], [8.82, 0.13, 12.467], [9.562, 9.841, 6.542], [10.037, 9.151, 14.614], [8.583, 8.67, 5.934], [9.844, 4.991, 11.03], [0.549, 3.007, 12.367], [3.155, 3.699, 8.097], [9.185, 4.072, 5.837], [3.41, 5.39, 11.49], [4.016, 10.339, 9.835], [0.222, 1.066, 14.009], [7.315, 8.178, 9.793], [2.905, 9.26, 7.83], [1.132, 9.983, 9.766], [6.092, 3.217, 10.13], [2.682, 9.492, 9.41], [1.441, 1.63, 7.533], [7.373, 2.01, 6.016], [2.531, 6.176, 7.547], [7.741, 3.559, 6.468], [5.068, 5.57, 7.827], [2.299, 7.861, 5.606], [6.284, 1.317, 8.288], [1.261, 2.26, 13.631], [1.213, 3.239, 9.849], [8.23, 9.46, 10.222], [4.087, 6.356, 12.533], [6.325, 0.418, 11.32], [8.574, 0.166, 7.559], [5.099, 9.88, 10.961], [7.752, 3.458, 8.124], [0.975, 8.792, 10.934], [7.152, 2.394, 9.19], [5.59, 3.396, 11.606], [7.968, 0.3, 11.095], [7.122, 0.737, 7.032], [2.515, 6.272, 5.929], [0.587, 4.054, 7.552], [5.661, 1.511, 19.036], [6.475, 3.241, 12.858], [3.669, 5.654, 9.922], [2.121, 0.061, 5.628], [1.067, 1.28, 5.964], [8.095, 6.606, 14.309], [4.037, 5.784, 5.452], [10.129, 0.573, 5.629], [10.412, 7.576, 10.868], [3.575, 5.255, 8.381], [0.416, 9.106, 7.054], [4.1, 3.861, 11.733], [7.108, 8.424, 6.633], [8.682, 6.763, 12.784], [5.492, 5.781, 6.266], [1.964, 9.177, 6.504], [5.833, 8.507, 10.445], [0.748, 9.56, 12.33], [1.657, 3.068, 8.269], [7.347, 8.009, 8.192], [0.712, 4.077, 11.174], [7.96, 6.798, 10.346], [6.373, 9.893, 6.473], [2.495, 8.246, 10.518], [1.826, 5.154, 11.664], [10.161, 10.188, 13.369], [0.985, 2.749, 5.255], [1.237, 5.369, 5.381], [8.22, 1.659, 10.194], [6.233, 7.219, 6.0], [6.572, 4.59, 5.94], [0.334, 4.105, 5.952], [7.062, 7.721, 14.878], [2.67, 1.513, 13.101], [2.35, 8.118, 22.925], [0.587, 3.184, 24.74], [4.099, 7.004, 23.212], [5.845, 5.598, 22.726], [7.522, 4.429, 20.183], [2.426, 4.06, 18.658], [7.603, 0.377, 24.677], [7.615, 7.832, 19.328], [4.095, 3.188, 24.738], [0.594, 0.375, 24.683], [4.093, 1.753, 23.213], [2.516, 1.359, 19.051], [0.599, 7.001, 23.218], [9.383, 5.36, 20.618], [7.591, 3.187, 24.736], [7.624, 6.722, 21.093], [7.559, 1.479, 21.134], [9.242, 3.987, 18.524], [0.698, 1.478, 21.0], [9.342, 4.337, 24.313], [4.515, 4.781, 15.223], [5.656, 5.469, 20.639], [2.338, 0.341, 22.728], [9.607, 10.318, 17.128], [5.12, 1.683, 14.45], [6.262, 9.145, 16.145], [2.341, 4.336, 24.313], [2.453, 0.051, 20.639], [5.843, 2.869, 22.918], [4.157, 2.754, 19.295], [4.092, 5.628, 24.679], [0.589, 1.751, 23.211], [4.106, 8.436, 24.74], [0.679, 7.956, 19.24], [9.531, 1.206, 18.519], [5.844, 4.338, 24.307], [7.599, 8.437, 24.738], [5.85, 8.121, 22.916], [4.241, 8.226, 18.509], [0.787, 9.39, 20.572], [9.342, 5.597, 22.732], [2.384, 5.471, 20.524], [7.492, 5.911, 17.68], [9.352, 9.589, 24.309], [9.353, 8.119, 22.925], [0.58, 4.297, 20.63], [7.862, 10.314, 16.2], [5.666, 6.951, 19.331], [0.604, 8.434, 24.745], [4.545, 7.576, 16.616], [5.921, 0.357, 20.6], [6.121, 3.736, 14.882], [7.594, 1.753, 23.207], [5.852, 9.586, 24.308], [7.36, 9.4, 20.515], [1.016, 0.696, 16.885], [5.847, 0.344, 22.726], [7.59, 5.629, 24.685], [7.599, 7.004, 23.212], [4.096, 0.377, 24.682], [2.34, 2.865, 22.928], [9.348, 0.344, 22.722], [2.336, 5.593, 22.73], [3.995, 6.654, 21.179], [4.036, 4.184, 20.749], [5.578, 4.23, 18.724], [3.572, 2.185, 17.066], [0.593, 5.626, 24.69], [2.351, 9.586, 24.314], [9.48, 6.74, 19.184], [9.341, 2.871, 22.92], [2.7, 4.194, 16.394], [4.195, 9.962, 12.312], [4.147, 7.148, 14.538], [0.44, 8.432, 16.991], [2.476, 6.945, 19.017], [1.447, 6.066, 16.138], [4.055, 1.521, 21.09], [9.288, 9.126, 18.706], [7.444, 4.261, 18.184], [2.805, 0.49, 17.255], [3.987, 0.434, 13.937], [9.519, 6.579, 15.145], [2.824, 0.18, 15.291], [1.999, 7.897, 14.397], [4.91, 9.395, 14.583], [0.572, 2.701, 19.166], [1.606, 3.194, 14.875], [7.342, 5.189, 14.474], [2.36, 9.464, 18.43], [4.425, 10.089, 17.199], [6.398, 8.847, 18.067], [0.606, 7.494, 15.457], [0.687, 6.777, 21.022], [7.057, 3.318, 16.629], [9.267, 0.172, 20.51], [4.243, 9.541, 20.219]]}, "structure_after_r2SCAN": {"cell_angstrom": [10.5, 10.5, 30.0], "elements": "Si O Si O O O O O O Si O O Si O O O Si O O O Si O O O Si O O O O O Si O Si Si Si Si Si Si O O O O O Si Si O O O Si O O Si O Si Si O O Si O Si O O O O Si O O O O O Si O O O O Hf O O O O Hf O O Hf O Hf Hf O O O O O Hf O Hf O Hf O Hf Hf Hf O Hf O Hf O Hf O Hf O O Hf O O Hf O Hf O O O O O O Hf Hf Hf Hf O O O O Hf O O O O O O O O O Hf O O Tb O Tb O O O O O W W W O O O O Tb O O O O O W O O Tb O", "tags": "11010110011110111000000011111010111100011100100100101001100110111001000112222112122212121111211211121212221122211211221112111221122222221111221211111111111111111111111111", "positions_angstrom": [[9.259, 6.432, 11.239], [8.781, 0.078, 12.49], [9.562, 9.841, 6.542], [10.065, 9.08, 14.618], [8.583, 8.67, 5.934], [9.846, 4.919, 11.004], [0.596, 2.924, 12.341], [3.155, 3.699, 8.097], [9.185, 4.072, 5.837], [3.401, 5.261, 11.462], [4.023, 10.304, 9.807], [0.225, 0.994, 13.969], [7.325, 8.139, 9.793], [2.905, 9.26, 7.83], [1.121, 9.954, 9.748], [6.07, 3.223, 10.07], [2.674, 9.474, 9.411], [1.441, 1.63, 7.533], [7.373, 2.01, 6.016], [2.531, 6.176, 7.547], [7.741, 3.559, 6.468], [5.068, 5.57, 7.827], [2.299, 7.861, 5.606], [6.284, 1.317, 8.288], [1.314, 2.136, 13.584], [1.22, 3.219, 9.838], [8.227, 9.425, 10.234], [4.231, 6.133, 12.462], [6.299, 0.355, 11.304], [8.574, 0.166, 7.559], [5.091, 9.802, 10.931], [7.752, 3.458, 8.124], [0.952, 8.737, 10.896], [7.152, 2.387, 9.19], [5.506, 3.293, 11.532], [7.946, 0.263, 11.112], [7.122, 0.737, 7.032], [2.515, 6.272, 5.929], [0.587, 4.054, 7.552], [5.75, 1.179, 18.912], [6.408, 3.087, 12.755], [3.63, 5.631, 9.913], [2.121, 0.061, 5.628], [1.067, 1.28, 5.964], [8.094, 6.427, 14.244], [4.037, 5.784, 5.452], [10.129, 0.573, 5.629], [10.416, 7.501, 10.804], [3.575, 5.255, 8.381], [0.416, 9.106, 7.054], [3.991, 3.682, 11.597], [7.108, 8.424, 6.633], [8.67, 6.682, 12.723], [5.492, 5.781, 6.266], [1.964, 9.177, 6.504], [5.834, 8.442, 10.41], [0.685, 9.485, 12.285], [1.657, 3.068, 8.269], [7.347, 8.009, 8.192], [0.716, 4.023, 11.181], [7.972, 6.744, 10.289], [6.373, 9.893, 6.473], [2.48, 8.209, 10.484], [1.814, 5.118, 11.683], [10.144, 10.113, 13.368], [0.985, 2.749, 5.255], [1.237, 5.369, 5.381], [8.191, 1.628, 10.204], [6.233, 7.219, 6.0], [6.572, 4.59, 5.94], [0.334, 4.105, 5.952], [7.012, 7.493, 14.802], [2.69, 1.357, 13.039], [2.417, 7.728, 22.787], [0.654, 2.795, 24.602], [4.166, 6.614, 23.074], [5.912, 5.208, 22.588], [7.586, 4.059, 20.031], [2.503, 3.78, 18.597], [7.67, -0.012, 24.539], [7.672, 7.472, 19.175], [4.162, 2.799, 24.6], [0.66, -0.014, 24.545], [4.16, 1.364, 23.076], [2.61, 1.051, 18.963], [0.666, 6.612, 23.08], [9.445, 5.0, 20.486], [7.658, 2.798, 24.598], [7.69, 6.354, 20.94], [7.62, 1.111, 20.994], [9.306, 3.653, 18.36], [0.78, 1.102, 20.845], [9.408, 3.947, 24.175], [4.616, 4.601, 15.148], [5.724, 5.109, 20.508], [2.404, -0.049, 22.59], [9.663, 10.028, 16.98], [5.121, 1.505, 14.419], [6.278, 8.984, 16.087], [2.408, 3.946, 24.175], [2.498, -0.29, 20.522], [5.91, 2.479, 22.78], [4.255, 2.409, 19.196], [4.158, 5.238, 24.542], [0.656, 1.361, 23.073], [4.172, 8.047, 24.602], [0.719, 7.598, 19.107], [9.542, 0.877, 18.387], [5.911, 3.948, 24.169], [7.666, 8.047, 24.6], [5.916, 7.731, 22.779], [4.289, 7.868, 18.457], [0.848, 9.021, 20.425], [9.409, 5.207, 22.594], [2.447, 5.102, 20.393], [7.549, 5.584, 17.549], [9.419, 9.2, 24.171], [9.419, 7.729, 22.787], [0.618, 3.923, 20.497], [7.886, 10.095, 16.123], [5.734, 6.597, 19.198], [0.671, 8.044, 24.608], [4.501, 7.316, 16.544], [5.992, -0.0, 20.474], [6.18, 3.534, 14.79], [7.661, 1.363, 23.069], [5.919, 9.196, 24.17], [7.417, 9.028, 20.365], [1.066, 0.478, 16.826], [5.913, -0.045, 22.588], [7.657, 5.24, 24.547], [7.666, 6.614, 23.074], [4.162, -0.012, 24.544], [2.407, 2.475, 22.79], [9.414, -0.046, 22.584], [2.402, 5.203, 22.592], [4.054, 6.3, 21.013], [4.121, 3.823, 20.658], [5.635, 3.907, 18.586], [3.625, 1.922, 16.986], [0.66, 5.236, 24.552], [2.417, 9.197, 24.176], [9.546, 6.388, 19.044], [9.408, 2.482, 22.782], [2.838, 4.0, 16.361], [4.165, 9.787, 12.248], [4.182, 6.991, 14.464], [0.584, 8.176, 16.862], [2.524, 6.622, 18.869], [1.537, 5.844, 15.926], [4.137, 1.154, 20.961], [9.342, 8.777, 18.517], [7.514, 3.926, 18.046], [2.859, 0.214, 17.179], [3.997, 0.253, 13.885], [9.532, 6.453, 15.059], [2.822, -0.072, 15.199], [2.0, 7.733, 14.197], [4.956, 9.222, 14.475], [0.638, 2.344, 19.0], [1.698, 3.056, 14.82], [7.44, 4.962, 14.365], [2.437, 9.194, 18.304], [4.505, 9.868, 17.054], [6.429, 8.517, 17.954], [0.677, 7.275, 15.317], [0.748, 6.402, 20.872], [7.115, 2.999, 16.48], [9.323, -0.197, 20.364], [4.302, 9.198, 20.092]]}, "notes_on_the_results": {"known_limit": "Where our DFT code holds a lanthanide's 4f shell in the core, it uses pslibrary's PAW files with an added f projector. That projector was set by agreement with VASP, so a repeat in VASP isn't wholly independent. "}, "run_times": ["melt and quench of 2 cells with the learned potential PET-MAD, 64 runs (170 atoms): 2,822 to 5,839 s each on 4 vCPUs (AMD EPYC, Intel Xeon).", "r²SCAN relaxation in our DFT code, 128 runs (170 atoms): 163 to 1,241 s each on 16 vCPUs (AMD EPYC, Intel Xeon).", "HSE06 single point in our DFT code, 3 runs (170 atoms): 606 to 1,069 s each on 16 vCPUs (AMD EPYC, Intel Xeon)."]}